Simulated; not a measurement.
{"series": "Crystals in P4/mcc with 8 Nb, 2 Si and 2 X in the primitive cell: Hall coefficients", "what_changes": "the element X, and at times its site or the structure's type", "about": "These values are gathered from the members' own records, and the series may have further members that aren't given here. A pair of members is compared in the methods that have both. The methods disagree on it if two put it in opposite orders, each by more than any stated margin, and it's otherwise too close to tell if one is within that margin. Signs are counted likewise. A percentage is null where the mean size is within the margin. Agreement between methods doesn't show that they're right.", "quantities": [{"quantity": "the mean weak-field Hall coefficient at 295 K, for equal mean free paths, in 1e-10 m³/C", "methods_and_checks": ["Plane-wave PAW DFT, on perfect crystals at zero pressure, some of which may really be disordered, or stable only at another pressure or temperature. The main method is r²SCAN. Every method takes the main one's 0 K lattice. The transport is semiclassical, and the scattering isn't calculated: all states are assumed to have equal paths. The mean is a third of the Hall tensor's trace, and is negative for electrons. Our Hall coefficients missed their lab check, which was fixed beforehand for equal paths. In 15 nonmagnetic compounds at room temperature, two of them silicides and none an aluminide, the main method's differed from the measured ones by a median 59%, with one sign wrong, and 5 of 14 elements' signs were wrong too. For equal times the compounds' differed by 57%, with no sign wrong. With the phonons' own scattering they differed by 39%, with no sign wrong, in the 14 that gave a value. Most of the measurements are of films or were read off figures, and three doubtful ones were left out. Other studies of three of our worst misses, which we looked for only afterwards, differ from those used by up to tenfold and lie nearer to ours, so these figures may overstate our errors up to twofold."], "members": [{"member": "Nb4CoSi (P4/mcc)", "note": "In HSE06 the program warned of a possible lower state, with a gap or unpaired spins, though true metals can get that warning too. None was searched for. For a field along at least one axis, the Hall coefficient's sign depends on the scattering. In r²SCAN its bands' parts of the mean Hall coefficient for equal paths nearly cancel, so unequal scattering could change even its sign.", "r²SCAN": 1.63, "PBEsol": 1.5, "LAK": 1.88, "HSE06": 2.6, "r²SCAN with spin–orbit coupling": 2.09}, {"member": "Nb4NiSi (P4/mcc)", "note": "In HSE06 the program warned of a possible lower state, with a gap or unpaired spins, though true metals can get that warning too. None was searched for. In r²SCAN its ρλ differs 2.1-fold between directions, so a polycrystal's Hall coefficient can lie far from this mean.", "r²SCAN": 3.33, "PBEsol": 3.05, "LAK": 3.21, "HSE06": 4.12, "r²SCAN with spin–orbit coupling": 3.54}, {"member": "Nb4CuSi (P4/mcc)", "note": "In HSE06 the program warned of a possible lower state, with a gap or unpaired spins, though true metals can get that warning too. None was searched for. The mean Hall coefficient's sign depends on the scattering: r²SCAN's for equal paths is the opposite of that for equal times, and so may be wrong. In r²SCAN its bands' parts of the mean Hall coefficient for equal paths nearly cancel, so unequal scattering could change even its sign. In r²SCAN its ρλ differs 2-fold between directions, so a polycrystal's Hall coefficient can lie far from this mean.", "r²SCAN": 0.091, "PBEsol": 0.765, "LAK": -0.112, "HSE06": -0.456, "r²SCAN with spin–orbit coupling": 0.149}], "agreement": {"margin": 0.05, "all methods": {"on_each_member's_sign": {"agree": 2, "disagree": 1}, "on_each_pair's_order": {"agree": 3, "disagree": 0}}, "PBEsol against r²SCAN": {"on_each_member's_sign": {"agree": 3, "disagree": 0}, "on_each_pair's_order": {"agree": 3, "disagree": 0}, "mean_difference": 0.088, "mean_absolute_difference_as_percent_of_the_mean_size": 21.5, "mean_absolute_difference_in_changes_between_members_as_percent_of_their_mean_size": 29.5}, "LAK against r²SCAN": {"on_each_member's_sign": {"agree": 2, "disagree": 1}, "on_each_pair's_order": {"agree": 3, "disagree": 0}, "mean_difference": -0.0243, "mean_absolute_difference_as_percent_of_the_mean_size": 11.3, "mean_absolute_difference_in_changes_between_members_as_percent_of_their_mean_size": 14.0}, "HSE06 against r²SCAN": {"on_each_member's_sign": {"agree": 2, "disagree": 1}, "on_each_pair's_order": {"agree": 3, "disagree": 0}, "mean_difference": 0.404, "mean_absolute_difference_as_percent_of_the_mean_size": 45.7, "mean_absolute_difference_in_changes_between_members_as_percent_of_their_mean_size": 46.8}, "r²SCAN with spin–orbit coupling against r²SCAN": {"on_each_member's_sign": {"agree": 3, "disagree": 0}, "on_each_pair's_order": {"agree": 3, "disagree": 0}, "mean_difference": 0.243, "mean_absolute_difference_as_percent_of_the_mean_size": 14.4, "mean_absolute_difference_in_changes_between_members_as_percent_of_their_mean_size": 12.4}}}, {"quantity": "the mean weak-field Hall coefficient at 295 K, for equal relaxation times, in 1e-10 m³/C", "methods_and_checks": ["Plane-wave PAW DFT, on perfect crystals at zero pressure, some of which may really be disordered, or stable only at another pressure or temperature. The main method is r²SCAN. Every method takes the main one's 0 K lattice. The transport is semiclassical, and the scattering isn't calculated: all states are assumed to have equal times. The mean is a third of the Hall tensor's trace, and is negative for electrons. Our Hall coefficients missed their lab check, which was fixed beforehand for equal paths. In 15 nonmagnetic compounds at room temperature, two of them silicides and none an aluminide, the main method's differed from the measured ones by a median 59%, with one sign wrong, and 5 of 14 elements' signs were wrong too. For equal times the compounds' differed by 57%, with no sign wrong. With the phonons' own scattering they differed by 39%, with no sign wrong, in the 14 that gave a value. Most of the measurements are of films or were read off figures, and three doubtful ones were left out. Other studies of three of our worst misses, which we looked for only afterwards, differ from those used by up to tenfold and lie nearer to ours, so these figures may overstate our errors up to twofold."], "members": [{"member": "Nb4CoSi (P4/mcc)", "note": "In HSE06 the program warned of a possible lower state, with a gap or unpaired spins, though true metals can get that warning too. None was searched for. For a field along at least one axis, the Hall coefficient's sign depends on the scattering. In r²SCAN its bands' parts of the mean Hall coefficient for equal paths nearly cancel, so unequal scattering could change even its sign.", "r²SCAN": 1.66, "PBEsol": 1.64, "LAK": 2.06, "HSE06": 2.56, "r²SCAN with spin–orbit coupling": 2.49}, {"member": "Nb4NiSi (P4/mcc)", "note": "In HSE06 the program warned of a possible lower state, with a gap or unpaired spins, though true metals can get that warning too. None was searched for. In r²SCAN its ρλ differs 2.1-fold between directions, so a polycrystal's Hall coefficient can lie far from this mean.", "r²SCAN": 2.34, "PBEsol": 2.27, "LAK": 1.92, "HSE06": 3.48, "r²SCAN with spin–orbit coupling": 2.01}, {"member": "Nb4CuSi (P4/mcc)", "note": "In HSE06 the program warned of a possible lower state, with a gap or unpaired spins, though true metals can get that warning too. None was searched for. The mean Hall coefficient's sign depends on the scattering: r²SCAN's for equal paths is the opposite of that for equal times, and so may be wrong. In r²SCAN its bands' parts of the mean Hall coefficient for equal paths nearly cancel, so unequal scattering could change even its sign. In r²SCAN its ρλ differs 2-fold between directions, so a polycrystal's Hall coefficient can lie far from this mean.", "r²SCAN": -1.73, "PBEsol": -1.18, "LAK": -1.96, "HSE06": -1.63, "r²SCAN with spin–orbit coupling": -1.63}], "agreement": {"margin": 0.05, "all methods": {"on_each_member's_sign": {"agree": 3, "disagree": 0}, "on_each_pair's_order": {"agree": 2, "disagree": 1}}, "PBEsol against r²SCAN": {"on_each_member's_sign": {"agree": 3, "disagree": 0}, "on_each_pair's_order": {"agree": 3, "disagree": 0}, "mean_difference": 0.153, "mean_absolute_difference_as_percent_of_the_mean_size": 11.2, "mean_absolute_difference_in_changes_between_members_as_percent_of_their_mean_size": 15.2}, "LAK against r²SCAN": {"on_each_member's_sign": {"agree": 3, "disagree": 0}, "on_each_pair's_order": {"agree": 2, "disagree": 1}, "mean_difference": -0.0833, "mean_absolute_difference_as_percent_of_the_mean_size": 18.3, "mean_absolute_difference_in_changes_between_members_as_percent_of_their_mean_size": 20.1}, "HSE06 against r²SCAN": {"on_each_member's_sign": {"agree": 3, "disagree": 0}, "on_each_pair's_order": {"agree": 3, "disagree": 0}, "mean_difference": 0.713, "mean_absolute_difference_as_percent_of_the_mean_size": 37.3, "mean_absolute_difference_in_changes_between_members_as_percent_of_their_mean_size": 25.6}, "r²SCAN with spin–orbit coupling against r²SCAN": {"on_each_member's_sign": {"agree": 3, "disagree": 0}, "on_each_pair's_order": {"agree": 2, "disagree": 1}, "mean_difference": 0.2, "mean_absolute_difference_as_percent_of_the_mean_size": 22.0, "mean_absolute_difference_in_changes_between_members_as_percent_of_their_mean_size": 28.5}}}, {"quantity": "the transverse magnetoresistance at 295 K, in 10 T and for a path of 10 nm, in %", "methods_and_checks": ["Plane-wave PAW DFT, on perfect crystals at zero pressure, some of which may really be disordered, or stable only at another pressure or temperature. The main method is r²SCAN. Every method takes the main one's 0 K lattice. The transport is semiclassical, and the scattering isn't calculated: all states are assumed to have equal paths. It's a mean over three axes at right angles, and has no lab check."], "members": [{"member": "Nb4CoSi (P4/mcc)", "note": "In HSE06 the program warned of a possible lower state, with a gap or unpaired spins, though true metals can get that warning too. None was searched for.", "r²SCAN": 3.0, "PBEsol": 3.2, "LAK": 2.9, "HSE06": 2.6, "r²SCAN with spin–orbit coupling": 2.8}, {"member": "Nb4NiSi (P4/mcc)", "note": "In HSE06 the program warned of a possible lower state, with a gap or unpaired spins, though true metals can get that warning too. None was searched for.", "r²SCAN": 3.9, "PBEsol": 4.0, "LAK": 3.8, "HSE06": 3.7, "r²SCAN with spin–orbit coupling": 3.3}, {"member": "Nb4CuSi (P4/mcc)", "note": "In HSE06 the program warned of a possible lower state, with a gap or unpaired spins, though true metals can get that warning too. None was searched for.", "r²SCAN": 3.6, "PBEsol": 3.9, "LAK": 3.1, "HSE06": 3.1, "r²SCAN with spin–orbit coupling": 3.2}], "agreement": {"margin": 0.01, "all methods": {"on_each_member's_sign": {"agree": 3, "disagree": 0}, "on_each_pair's_order": {"agree": 3, "disagree": 0}}, "PBEsol against r²SCAN": {"on_each_member's_sign": {"agree": 3, "disagree": 0}, "on_each_pair's_order": {"agree": 3, "disagree": 0}, "mean_difference": 0.2, "mean_absolute_difference_as_percent_of_the_mean_size": 5.7, "mean_absolute_difference_in_changes_between_members_as_percent_of_their_mean_size": 22.2}, "LAK against r²SCAN": {"on_each_member's_sign": {"agree": 3, "disagree": 0}, "on_each_pair's_order": {"agree": 3, "disagree": 0}, "mean_difference": -0.233, "mean_absolute_difference_as_percent_of_the_mean_size": 6.7, "mean_absolute_difference_in_changes_between_members_as_percent_of_their_mean_size": 44.4}, "HSE06 against r²SCAN": {"on_each_member's_sign": {"agree": 3, "disagree": 0}, "on_each_pair's_order": {"agree": 3, "disagree": 0}, "mean_difference": -0.367, "mean_absolute_difference_as_percent_of_the_mean_size": 10.5, "mean_absolute_difference_in_changes_between_members_as_percent_of_their_mean_size": 33.3}, "r²SCAN with spin–orbit coupling against r²SCAN": {"on_each_member's_sign": {"agree": 3, "disagree": 0}, "on_each_pair's_order": {"agree": 3, "disagree": 0}, "mean_difference": -0.4, "mean_absolute_difference_as_percent_of_the_mean_size": 11.4, "mean_absolute_difference_in_changes_between_members_as_percent_of_their_mean_size": 44.4}}}]}